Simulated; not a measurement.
{"formula": "Rb2VIBr5", "space_group": "Imm2", "property": "electric field gradients and quadrupole couplings", "method": {"name": "r²SCAN+U+rVV10 (U = 1 eV on V)", "program": "dft", "known_error": "In our tests on 74 crystals, none a known magnet or with a U, 83 quadrupole couplings lay typically 10% from the measured ones, but small ones can be far off, and in four salts with nearly degenerate d orbitals Fe's Mössbauer splittings were mostly 1.6 to 3 times too large."}, "notes": ["The gradients are for atoms at rest. Vzz is the tensor's principal value of largest size. A coupling is the size of eQVzz/h, for the isotope's tabulated quadrupole moment Q (Stone, IAEA, INDC(NDS)-0833, 2021). A site's number counts its element's sites in the structure's order.", "Spin–orbit coupling is left out, which can move the gradients at and beside I. In our tests it moved some heavy elements' by next to nothing, and Bi's in Bi₂Se₃ by over half.", "The gradients are those of the magnetic state, whose order, uneven filling of the orbitals or slight distortion can give a site a gradient or an asymmetry that the structure's symmetry forbids. Where it makes a site's atoms differ, the largest is given. An NQR line leaves out the hyperfine field of that order, which would split it.", "The remaining notes are on the crystal's structure and ground state.", "The ground state's two gaps alone don't show whether spin–orbit coupling has inverted the bands.", "In our tests on five chlorides and bromides, the gap in r²SCAN with a U was up to 1.5 eV too narrow.", "With spin–orbit coupling a gap in r²SCAN+U+rVV10 is usually too narrow, unless the bands are inverted, so it needn't be nearer the real one than the gap without.", "r²SCAN+U+rVV10 can choose the wrong magnetic order, or give one to a crystal that really has none.", "A U can give moments to a compound with one d electron that really has none, as it does the metal SrVO₃, and VO₂, whose ions really pair.", "With a U, an order of the d orbitals can distort a crystal far more than it really does."], "caution": "The crystal's structure or ground state is in some doubt; see the notes after the results.", "values": {"sites": {"Rb1": {"Vzz_1e21_V_per_m2": -1.36, "asymmetry": 0.27, "isotope": "87Rb", "quadrupole_coupling_size_MHz": 4.41, "highest_NQR_line_MHz": 2.23}, "Rb2": {"Vzz_1e21_V_per_m2": 0.9, "asymmetry": 0.65, "isotope": "87Rb", "quadrupole_coupling_size_MHz": 2.91, "highest_NQR_line_MHz": 1.55}, "V": {"Vzz_1e21_V_per_m2": 8.28, "asymmetry": 0.14, "isotope": "51V", "quadrupole_coupling_size_MHz": 10.4, "highest_NQR_line_MHz": 2.23}, "I": {"Vzz_1e21_V_per_m2": 41.8, "asymmetry": 0.16, "isotope": "127I", "quadrupole_coupling_size_MHz": 695, "highest_NQR_line_MHz": 208}, "Br1": {"Vzz_1e21_V_per_m2": 23.3, "asymmetry": 0.34, "Vzz_axis": "along c (towards a neighbouring V)", "isotope": "79Br", "quadrupole_coupling_size_MHz": 174, "highest_NQR_line_MHz": 88.6}, "Br2": {"Vzz_1e21_V_per_m2": 24.1, "asymmetry": 0.11, "Vzz_axis": "towards a neighbouring V", "isotope": "79Br", "quadrupole_coupling_size_MHz": 180, "highest_NQR_line_MHz": 90.1}}}, "structure": {"cell": {"a": 7.35, "b": 7.384, "c": 10.728}, "sites": [["Rb", "2a", 0, 0, 0], ["Rb", "2a", 0, 0, 0.4983], ["V", "2b", 0, 0.5, 0.2453], ["I", "2b", 0, 0.5, 0.5014], ["Br", "2b", 0, 0.5, 0.0113], ["Br", "8e", 0.2371, 0.2623, 0.2497]], "relaxed_in": "r²SCAN+U+rVV10 (U = 1 eV on V)", "starting_structure": "a calculated one from the Alexandria database"}, "ground_state": {"method": "r²SCAN+U+rVV10", "program": "dft", "energy_above_hull_meV_per_atom": 69, "magnetic_order": "ferromagnetic", "kind_of_order_is_decided_in_this_method": false}, "notes_on_the_results": {"notes": ["By Löwdin's projections, Br1's p orbital along the axis of Vzz holds 1.68 electrons, and the two across it 1.91 each on average; Br2's p orbital along the axis of Vzz holds 1.66 electrons, and the two across it 1.89 each on average. These counts move charge from anions to cations, so they compare only between sites with like neighbours, and to about 0.03 electron. In our tests such counts followed large changes of a gradient, but not always those of about 10%.", "The remaining notes are on the crystal's structure and ground state.", "The crystal's structure is within 0.1 Å of space group I4mm.", "The crystal's relaxation began in space group I4mm with 9 atoms in the primitive cell, and didn't keep that symmetry.", "The magnetic order is undecided, since the lowest states are too close to rank with confidence. The spins lie 7.3 Å or more apart and hardly couple, so they would be paramagnetic at all but the lowest temperatures.", "The gap depends on the order: in r²SCAN+U+rVV10 and on the same k-points, another state, with opposed spins and no net moment, has a gap that is 0.14 eV wider.", "The electrons with a U may settle in several states, and this is the lowest that a search found in this cell."]}, "run_times": {"this_property": ["r²SCAN+U+rVV10 single point with electric field gradients (9 atoms, 128 k-points, spin-polarised): 30 s on 16 vCPUs (Intel Xeon).", "r²SCAN+U+rVV10 single point (9 atoms, 128 k-points, spin-polarised): 39 s on 16 vCPUs (Intel Xeon).", "Together these used 18 vCPU-minutes."]}}